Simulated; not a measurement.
{"material": "amorphous Ge₃₇As₂₃Se₄₀", "family": "selector and phase-change alloys", "design": {"base": "Ge", "second": "Se", "second_percent": 40, "third": "As", "third_percent": 23, "fourth": null, "fourth_percent": 0}, "nominal_atomic_percent": {"As": 23.0, "Ge": 37.0, "Se": 40.0}, "method": "One cell of this glass, which learned potentials quenched from the melt and DFT then relaxed. One cell's values scatter about the glass's. The melts were cooled under a load, which was chosen to bring six trial glasses near their measured densities. So fast a quench leaves more disorder than a real glass has, and the composition may really crystallise or unmix. VASP then calculated the cells in r²SCAN+rVV10 at one k-point, without spin. A cell counts as relaxed if no force is over 0.15 eV/Å. A learned potential proposes how the ions follow a strain or a field, and directions in which it slides are pinned. That can leave one cell's modulus a fifth too high. The moduli are Voigt's averages, an upper bound. Neighbours are counted within 0.4 Å of the sum of their covalent radii but not across four-membered rings, and their means are over the atoms. The mean bond length averages each kind of bond's median. The formation energy is from the elements' crystals and molecules, whose runs had their own cutoff and k-meshes, with no correction. The electrons' responses are plain r²SCAN's. The spectrum is of independent electrons on a finer mesh, with the empty bands raised by HSE06's shift. Tauc's line is fitted where α is 100,000 to 400,000 per cm. The index is at 1550 nm, from that spectrum alone. The index leaves out the defects' absorption, below the Tauc gap or under 0.25 eV in r²SCAN. A nearly gapless cell's index can be a fifth from the others'.", "check_against_measurements": {"summary": "Against measurements on chalcogenide films and glasses, this method's mean error, and its root-mean-square error in a change, were: density 3% low and 4% (32 cases, and 1 with no value); Young's modulus 14% low and 20% (32 cases); index 7% high and 11% (18 cases); dielectric constant κ 4% high and 24% (8 cases, and 2 with no value); Tauc gap 22% low and 29% (27 cases). Over amorphous materials of all sorts, they were 1% high and 2% for 50 bond lengths, and 1% high and 13% for 53 coordination numbers. Between like materials the Tauc gap did no better than predicting no change. There were too few cases to judge dielectric constant κ. No formation energy or thermal conductivity was compared.", "properties": {"density": {"bar": "met", "least_change_taken_as_resolved": "10%"}, "Young's modulus": {"bar": "missed, with an error in a change of 20%, against a bar of 13% and 44% for predicting no change", "least_change_taken_as_resolved": "22%"}, "refractive index": {"bar": "missed, with an error in a change of 11%, against a bar of 3.5% and 22% for predicting no change", "least_change_taken_as_resolved": "13%"}, "mean bond length": {"bar": "missed, with an error in a change of 2.7% among films, against a bar of 2% and 22% for predicting no change", "least_change_taken_as_resolved": "4%"}, "mean coordination number": {"bar": "missed, with an error in a change of 13% (15% among films), against a bar of 10% and 69% for predicting no change", "least_change_taken_as_resolved": "17%"}}, "failed": {"Tauc gap, between like materials": "an error in a change of 29%, against a bar of 9% and 24% for predicting no change"}}, "atoms_in_the_cell": {"As": 22, "Ge": 36, "Se": 39}, "density_g_per_cm3": 4.665, "youngs_modulus_gpa": 28.066, "mean_coordination": 2.969, "mean_bond_length_angstrom": 2.446, "formation_energy_ev_per_atom": -0.057, "static_dielectric_constant": 15.084, "refractive_index": 3.483, "tauc_gap_ev": 0.854, "bulk_modulus_gpa": 20.826, "shear_modulus_gpa": 11.003, "electronic_dielectric_constant": 10.496, "hse06_gap_between_levels_at_gamma_ev": 0.919, "failures": [], "structure_from_the_learned_potential": {"cubic_cell_side_angstrom": 13.769, "positions_angstrom": {"As": [[6.965, 13.401, 0.206], [10.202, 10.953, 9.215], [12.298, 3.828, 7.794], [12.607, 10.356, 9.18], [9.205, 0.373, 13.231], [6.308, 2.043, 0.657], [8.721, 2.643, 0.33], [4.652, 9.358, 13.697], [12.843, 6.819, 9.109], [8.165, 3.122, 11.735], [5.761, 2.548, 12.018], [8.384, 3.436, 8.493], [10.082, 12.939, 6.017], [2.938, 12.504, 4.112], [6.2, 12.149, 6.162], [1.62, 5.75, 6.08], [5.455, 9.94, 2.194], [0.587, 4.541, 0.692], [2.756, 5.584, 1.448], [13.733, 3.397, 2.812], [0.582, 5.053, 8.25], [0.476, 7.514, 4.87]], "Ge": [[8.561, 7.343, 13.039], [6.672, 2.071, 7.327], [7.871, 7.491, 3.41], [0.606, 1.31, 1.692], [10.817, 5.438, 10.022], [6.985, 9.266, 12.71], [3.376, 11.353, 12.996], [5.879, 12.817, 8.494], [4.004, 12.862, 11.214], [1.627, 3.854, 4.53], [12.808, 2.232, 5.973], [9.75, 13.159, 3.472], [1.747, 13.755, 10.402], [10.824, 13.445, 1.199], [9.725, 10.26, 1.122], [9.682, 10.622, 6.868], [1.283, 10.62, 11.88], [4.189, 7.157, 10.996], [4.286, 6.366, 6.632], [12.738, 2.526, 9.813], [6.175, 0.183, 11.69], [1.193, 7.214, 2.484], [2.988, 13.114, 0.949], [2.215, 9.178, 5.368], [9.197, 8.783, 9.844], [11.393, 3.194, 3.934], [13.088, 8.704, 7.352], [12.042, 0.167, 7.202], [3.218, 10.139, 3.331], [7.346, 5.606, 9.3], [7.809, 0.237, 5.983], [7.182, 4.626, 4.998], [0.653, 7.685, 10.833], [13.519, 11.992, 7.6], [7.457, 5.453, 11.845], [9.881, 6.539, 5.404]], "Se": [[9.796, 7.843, 1.307], [1.917, 9.477, 9.838], [4.927, 5.576, 8.987], [5.477, 3.097, 5.539], [3.58, 4.188, 3.198], [4.646, 13.435, 2.621], [13.101, 6.51, 1.148], [4.478, 11.264, 9.535], [1.771, 13.069, 8.114], [1.029, 12.785, 2.509], [9.14, 3.9, 6.251], [11.836, 11.296, 0.873], [1.463, 1.905, 5.856], [8.701, 11.011, 3.127], [3.749, 8.749, 7.106], [11.355, 0.584, 9.459], [0.067, 12.638, 11.653], [11.901, 3.863, 11.599], [5.314, 5.743, 12.725], [2.063, 5.953, 11.555], [7.955, 0.956, 3.713], [7.714, 13.312, 9.949], [6.874, 9.026, 10.347], [10.494, 7.73, 11.586], [11.08, 8.998, 5.796], [12.393, 1.252, 0.378], [2.406, 1.521, 0.136], [4.73, 1.14, 8.324], [1.276, 2.304, 10.49], [13.551, 8.978, 12.655], [1.544, 9.468, 1.737], [5.759, 7.572, 2.185], [11.939, 5.505, 4.656], [8.685, 10.931, 12.856], [8.039, 5.017, 2.864], [7.379, 10.092, 6.48], [8.775, 7.203, 8.089], [6.625, 6.775, 5.729], [0.532, 11.021, 5.517]]}}, "structure_relaxed_by_dft": {"cubic_cell_side_angstrom": 13.775, "positions_angstrom": {"As": [[6.855, 13.422, 0.266], [10.211, 10.968, 9.104], [12.332, 3.878, 7.745], [12.59, 10.323, 9.165], [9.083, 0.331, 13.267], [6.243, 2.11, 0.683], [8.686, 2.645, 0.332], [4.625, 9.439, 13.688], [12.881, 6.867, 9.067], [8.123, 3.119, 11.728], [5.703, 2.589, 12.019], [8.532, 3.51, 8.581], [10.136, 12.997, 5.929], [3.306, 12.223, 4.37], [6.203, 12.271, 6.204], [1.517, 5.719, 5.867], [5.593, 9.849, 2.156], [0.52, 4.421, 0.65], [2.744, 5.416, 1.342], [13.69, 3.196, 2.687], [0.631, 5.1, 8.172], [0.398, 7.509, 4.683]], "Ge": [[8.57, 7.429, 13.063], [6.775, 2.119, 7.444], [7.946, 7.408, 3.415], [0.349, 1.023, 1.478], [10.792, 5.484, 9.873], [6.991, 9.352, 12.704], [3.274, 11.484, 13.231], [5.866, 12.842, 8.574], [3.92, 12.888, 11.318], [1.568, 3.756, 4.376], [12.857, 2.245, 5.96], [9.779, 13.238, 3.409], [1.702, 0.072, 10.532], [10.834, 13.541, 1.116], [9.816, 10.328, 1.097], [9.669, 10.67, 6.748], [1.266, 10.682, 11.988], [4.218, 7.127, 11.07], [4.163, 5.991, 6.714], [12.677, 2.574, 9.791], [6.105, 0.207, 11.738], [1.289, 7.165, 2.366], [2.964, 13.22, 1.281], [2.279, 8.946, 5.391], [9.155, 8.822, 9.752], [11.422, 3.148, 3.865], [13.087, 8.783, 7.191], [12.152, 0.148, 7.155], [3.428, 9.965, 3.438], [7.424, 5.651, 9.375], [7.896, 0.307, 6.048], [7.138, 4.632, 5.016], [0.648, 7.704, 10.864], [13.616, 11.983, 7.666], [7.488, 5.486, 11.912], [9.887, 6.573, 5.335]], "Se": [[9.937, 7.899, 1.254], [1.879, 9.55, 9.925], [5.046, 5.468, 9.16], [5.542, 2.992, 5.569], [3.588, 4.114, 3.161], [4.825, 13.225, 2.776], [13.203, 6.511, 0.999], [4.385, 11.318, 9.58], [1.722, 13.288, 8.197], [1.274, 12.954, 2.987], [9.142, 3.989, 6.275], [11.928, 11.408, 0.921], [1.501, 1.96, 5.925], [8.742, 11.069, 3.082], [3.527, 8.347, 7.302], [11.36, 0.601, 9.386], [0.0, 12.681, 11.71], [11.738, 3.914, 11.54], [5.344, 5.722, 12.835], [2.057, 5.954, 11.566], [7.991, 1.027, 3.741], [7.689, 13.237, 10.063], [6.866, 9.143, 10.334], [10.46, 7.729, 11.47], [11.103, 9.066, 5.673], [12.081, 1.552, 0.198], [2.362, 1.498, 0.156], [4.806, 1.222, 8.464], [1.146, 2.383, 10.643], [13.492, 9.02, 12.659], [1.72, 9.457, 1.796], [5.989, 7.49, 1.973], [11.824, 5.57, 4.331], [8.749, 10.992, 12.848], [8.075, 4.906, 2.887], [7.341, 10.185, 6.378], [8.673, 7.27, 8.009], [6.352, 6.756, 5.592], [0.624, 10.882, 5.635]]}}, "run_times": ["melt and quench on a learned NEP in LAMMPS, and an anneal on PET-MAD-S 1.6, 6 runs (97 to 103 atoms): 826 to 1,262 s each on 4 vCPUs (AMD EPYC, Intel Xeon).", "r²SCAN+rVV10 relaxation in VASP, 6 runs (97 to 103 atoms): 461 to 1,266 s each on 16 vCPUs (AMD EPYC, Intel Xeon).", "r²SCAN response to a field in VASP, 4 runs (97 to 103 atoms): 1,868 to 2,882 s each on 16 vCPUs (AMD EPYC).", "r²SCAN+rVV10 force constants in VASP, 4 runs (97 to 103 atoms): 585 to 840 s each on 16 vCPUs (AMD EPYC, Intel Xeon).", "r²SCAN+rVV10 elastic constants in VASP, 6 runs (97 to 103 atoms): 530 to 1,184 s each on 16 vCPUs (AMD EPYC, Intel Xeon).", "HSE06 levels in VASP, 4 runs (97 to 103 atoms): 124 to 215 s each on 16 vCPUs (AMD EPYC, Intel Xeon).", "r²SCAN optical spectrum in VASP, 4 runs (97 to 103 atoms): 336 to 531 s each on 16 vCPUs (AMD EPYC, Intel Xeon)."]}